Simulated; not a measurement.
{"formula": "Sb1.875Y0.125S3", "space_group": "Pnma", "property": "random alloy", "of": {"alloy": "(Sb1-xYx)2S3", "x": 0.062}, "method": {"name": "r²SCAN+rVV10 on a special quasirandom cell of 120 atoms, at 0 K and without the entropy of mixing; the gap is HSE06's without spin–orbit coupling, self-consistent on one k-point, plus what a dense mesh adds in the end members, and with degenerate band edges averaged", "program": "The DFT code, and icet 4.0 for the arrangement", "known_error": "In our tests on 150 semiconductors to which it gave 1 to 4 eV, HSE06 missed the measured gap by 0.3 eV on average, and was up to about 1 eV too narrow in ionic ones."}, "notes": ["A point with no name holds a band edge of an end member, and in the alloy may lie on a valley's slope.", "In our tests two codes' mixing energies differed by up to 1.3 meV per atom, which here would be 0.06 eV in the interaction parameter.", "The cell holds only 3 Y atoms, so it is a rough stand-in for a random alloy.", "The distances are means over each shared site's 3 or 5 nearest atoms.", "Y could take 2 kinds of site, and which it prefers wasn't sought.", "Coordinates of k are in the reciprocal axes of the conventional cell."], "caution": "Some of these results are doubtful; see the notes after them.", "structure": {"cell": {"a": 11.365, "b": 3.865, "c": 11.129}, "sites": [[{"Sb": 0.938, "Y": 0.062}, "4c", 0.0243, 0.25, 0.1729], [{"Sb": 0.938, "Y": 0.062}, "4c", 0.3494, 0.25, 0.9639], ["S", "4c", 0.0497, 0.25, 0.6245], ["S", "4c", 0.207, 0.25, 0.3079], ["S", "4c", 0.3773, 0.25, 0.5597]], "relaxed_in": "r²SCAN+rVV10", "starting_structure": "one between the relaxed Sb2S3 and Y2S3, both begun in the structure of Sb2S3, which is a measured one from the Crystallography Open Database"}, "values": {"band_gap_eV": 1.91, "band_gap_with_spin_orbit_eV": 1.83, "gap_type": null, "valence_top_at": "Γ", "conduction_bottom_at": "Γ", "gaps_to_the_conduction_edge_at_other_points_eV": {"zone-boundary point k = (0, 0, 0.5)": 1.92, "near k = (0.04, 0.28, 0.01)": 2.12}, "bowing_at_this_x_eV": null, "end_members_gaps_in_this_structure_eV": {"Sb2S3": 1.82}, "mixing_energy_meV_per_atom": 6.9, "interaction_parameter_eV_per_shared_site": 0.293, "formation_energy_eV_per_atom": -0.444, "density_g_per_cm3": 4.56, "volume_Å3_per_atom": 24.44, "volume_above_vegards_law_percent": -0.2, "mean_nearest_neighbour_distances_Å": {"Sb–S": 2.65, "Y–S": 2.77}}, "ground_state": {"method": "r²SCAN+rVV10", "program": "dft", "energy_above_hull_meV_per_atom": 7}, "notes_on_the_results": {"notes": ["The direct and indirect gaps are too close to tell which is the smaller.", "The gap with spin–orbit coupling is HSE06's, less the 0.08 eV that the coupling takes from r²SCAN+rVV10's gap in this cell.", "The bowing has no value, since the end members' structures differ too much. Taken as they stand, the gaps would give 0.32 eV.", "That figure is of the gap at Γ, which is 1.96 eV in Sb2S3 and 1.41 in Y2S3.", "In the form that it relaxes to, Y2S3 has a gap of 1.41 eV.", "Y2S3 keeps this space group, but differs much from Sb2S3 in its atoms' places or its cell's shape, and the mixing energy and Vegard's law are taken from that form.", "The structure is the supercell's average, in Sb2S3's symmetry, and the atoms lie up to 0.46 Å from its sites. A learned potential took the relaxation's first steps, and DFT finished it.", "The formation energy is relative to rhombohedral Sb, hcp Y (ferromagnetic in r²SCAN+rVV10, unlike the real metal; the moments lower that metal by about 40 meV per Y atom) and orthorhombic S₈.", "The Y₂S₃ on the hull lies 10 meV per atom below a measured form, which is in space group P2_1/m (COD 4030479)."]}, "run_times": {"this_property": ["r²SCAN+rVV10 single point, 2 runs (20 atoms): 5 s (12 k-points) and 15 s (20 k-points, spin-polarised) on 4 vCPUs (AMD EPYC).", "r²SCAN+rVV10 relaxation, 2 runs (20 atoms): 28 s (90 k-points, 5 steps) and 39 s (20 k-points, 8 steps) on 4 vCPUs.", "r²SCAN+rVV10 single point with band energies, 2 runs (20 atoms, 20 k-points): 4 s (bands at 17 k-points) and 9 s (bands at 59 k-points) on 16 vCPUs (AMD EPYC).", "r²SCAN+rVV10 single point with band energies, 2 runs (20 atoms, 20 k-points, bands at 8 k-points): 7 to 8 s each on 4 vCPUs (AMD EPYC).", "r²SCAN+rVV10+SOC single point with band energies (20 atoms, 12 k-points, bands at 13 k-points): 11 s on 16 vCPUs (AMD EPYC).", "The learned potential PET-MAD, first guess at the structure, which DFT may not use (20 atoms): 20 s on 4 vCPUs (AMD EPYC).", "r²SCAN+rVV10 single point, 4 runs (20 atoms): from 16 s (24 k-points, spin-polarised) to 24 s (48 k-points) on 4 vCPUs (AMD EPYC), summing to 78 s.", "r²SCAN+rVV10 single point, 3 runs (20 atoms): from 6 s (90 k-points) to 9 s (96 k-points) on 16 vCPUs (AMD EPYC), summing to 23 s.", "r²SCAN+rVV10 relaxation, 4 runs: from 7 s (20 atoms, 24 k-points, 4 steps) to 3.6 min (120 atoms, 2×2×2 k-mesh, 8 steps) on 16 vCPUs (AMD EPYC), summing to 4.1 min.", "r²SCAN+rVV10 single point with band energies, 3 runs: from 7 s (20 atoms, 72 k-points, bands at 4 k-points) to 80 s (120 atoms, 1 k-point, bands at 6 k-points) on 16 vCPUs (AMD EPYC), summing to 1.7 min.", "r²SCAN+rVV10 single point with band energies, 2 runs (20 atoms, 6 k-points, bands at 4 k-points): 10 to 12 s each on 4 vCPUs (AMD EPYC).", "The learned potential PET-MAD, relaxations of the shaken end members, with the choice of their supercell (120 atoms): 73 s on 4 vCPUs (AMD EPYC).", "HSE06 single point with band energies, 2 runs (20 atoms, bands at 4 k-points): 28 s (32 k-points) and 39 s (63 k-points) on 32 vCPUs (AMD EPYC).", "HSE06 single point with band energies, 2 runs (20 atoms, 6 k-points, bands at 4 k-points): 38 to 44 s each on 16 vCPUs (AMD EPYC).", "icet and the learned potential PET-MAD, search for a special quasirandom structure, and its relaxation to start DFT from (120 atoms): 2.5 min on 4 vCPUs (AMD EPYC).", "r²SCAN+rVV10+SOC single point with band energies, 3 runs: from 11 s (20 atoms, 6 k-points, bands at 4 k-points) to 1.8 min (120 atoms, 1 k-point, bands at 1 k-point) on 16 vCPUs (AMD EPYC), summing to 2.2 min.", "HSE06 single point with unfolded bands (120 atoms, 1 k-point, bands at 3 k-points): 38 min on 32 vCPUs (AMD EPYC).", "Together these used 24 vCPU-hours.", "Of these, the runs added for a random alloy's supercell (methods run: r²SCAN+rVV10, a learned potential, HSE06, r²SCAN+rVV10+SOC) used 24 vCPU-hours.", "A calculation may also rest on runs that weren't added for it.", "Its runs, timed or not, include those on its pure end members."]}}